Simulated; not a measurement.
{"formula": "Fe2Ru2Ir5", "space_group": "C2/m", "property": "relaxed structure and formation energy", "method": {"name": "r²SCAN", "program": "dft", "known_error": "On magnetic metals in our tests, it missed measured formation enthalpies by 0.08 eV per atom and volumes by 2% on average. Its competing phases and elements may have used any of our builds. Put on one zero, their energies agreed within 0.13 meV per atom in nine of ten, but about one magnetic run in fifty ended in another state."}, "notes": ["A learned potential took the relaxation's first steps, and DFT finished it. No distortion of lower symmetry was looked for, except any that an order of spins or orbitals brings, so the crystal may be unstable against one.", "The values with spin–orbit coupling rest on a further run, with no atom moved and the spins started along c. All the others leave it out.", "The hull is built from a list of measured and predicted phases of these elements, in the same method. Most of those were relaxed by a learned potential and then loosely by DFT, which in a few left the potential's cell as it was.", "In our tests the cohesive energies of 22 transition metals missed by 0.4 eV per atom on average, and a compound carries its elements' errors in proportion.", "The states at the Fermi level are averaged over about 0.1 eV.", "A label such as Ir1 counts that element's sites, in the structure's order.", "The formation energy is relative to ferromagnetic bcc Fe, hcp Ru and fcc Ir.", "Our list of phases has no other structure of this formula, so none was compared.", "r²SCAN puts the magnetic metals Cr, Fe and Co too low in energy beside many of their compounds, so one that has been made can seem unstable, most of all where that element is among its competing phases. In our tests, the formation energies of CoSb, Co₂P, Zr₂Co, HfCo₂, FeGe, FeSi and Cr₃Si lay about 0.1 to 0.2 eV per atom above measured ones, but those of Pt's alloys with Cr or Fe (CrPt₃, FePt, FePt₃ and Fe₃Pt) lay about as far below.", "r²SCAN can give a metal moments that are too large, or that the real one lacks, and can choose the wrong order."], "values": {"formation_energy_eV_per_atom": -0.031, "energy_above_hull_meV_per_atom": 85, "cohesive_energy_eV_per_atom": 6.42, "band_gap_eV": 0.0, "states_at_fermi_level_per_eV_per_atom": 0.75, "unenhanced_sommerfeld_coefficient_mJ_per_K2_per_mol_of_atoms": 1.78, "density_g_per_cm3": 17.26, "volume_Å3_per_atom": 13.63, "magnetic_order": "antiferromagnetic", "kind_of_order_is_decided_in_this_method": true, "net_moment_μB_per_formula_unit": 0.0, "formation_energy_with_spin_orbit_eV_per_atom": -0.036, "band_gap_with_spin_orbit_eV": 0.0, "states_at_fermi_level_with_spin_orbit_per_eV_per_atom": 0.77, "dimensions_of_bonding": 3, "is_polar": false, "nearest_neighbours_Å": {"Fe–Ru": 2.62, "Fe–Ir": 2.63, "Ru–Ir": 2.64}, "neighbours": {"Fe": "3 Ru (1 at 2.62 and 2 at 2.71 Å), 7 Ir at 2.63 to 2.68 Å and 2 Fe at 2.74 Å [cuboctahedron]", "Ru": "3 Fe (1 at 2.62 and 2 at 2.71 Å), 2 Ru at 2.63 Å and 7 Ir at 2.64 to 2.70 Å [cuboctahedron]", "Ir1": "2 Fe at 2.65 Å, 6 Ir (2 at 2.68 and 4 at 2.70 Å) and 4 Ru at 2.69 Å [cuboctahedron]", "Ir2": "3 Ru (1 at 2.64 and 2 at 2.66 Å), 3 Fe (2 at 2.65 and 1 at 2.67 Å) and 6 Ir at 2.68 to 2.77 Å [cuboctahedron]", "Ir3": "3 Fe (2 at 2.63 and 1 at 2.68 Å), 2 Ru at 2.68 and 2.70 Å and 7 Ir (2 at 2.70, 2 at 2.72 and 3 at 2.73 Å) [cuboctahedron]"}, "lowest_mixture_of_other_formulas": [{"formula": "FeIr", "space_group": "Pm-3m", "share_of_atoms": 0.444, "formation_energy_eV_per_atom": -0.2, "structure_is_by_analogy": true}, {"formula": "RuIr", "space_group": "Pmma", "share_of_atoms": 0.389, "formation_energy_eV_per_atom": -0.052, "structure_is_from": "our own calculations"}, {"formula": "RuIr5", "space_group": "Cmmm", "share_of_atoms": 0.167, "formation_energy_eV_per_atom": -0.038, "structure_is_from": "Alexandria"}], "energy_above_that_mixture_meV_per_atom": 85}, "structure": {"cell": {"a": 11.195, "b": 3.813, "c": 6.036, "beta": 107.83}, "sites": [["Fe", "4i", 0.2206, 0, 0.3293], ["Ru", "4i", 0.3316, 0, 0.0056], ["Ir", "2a", 0, 0, 0], ["Ir", "4i", 0.1155, 0, 0.6705], ["Ir", "4i", 0.441, 0, 0.6671]], "relaxed_in": "r²SCAN", "before_relaxation": {"source": "a calculated one from the Alexandria database", "space_group": "C2/m", "cell": {"a": 11.303, "b": 3.818, "c": 6.059, "beta": 107.98}, "sites": [["Fe", "4i", 0.2212, 0, 0.33], ["Ru", "4i", 0.3313, 0, 0.0011], ["Ir", "2a", 0, 0, 0], ["Ir", "4i", 0.1156, 0, 0.6697], ["Ir", "4i", 0.4397, 0, 0.6654]]}}, "run_times": {"relaxation_and_ground_state": ["The learned potential PET-OMat, first guess at the structure, which DFT may not use (9 atoms): 9 s on 4 vCPUs (Intel Xeon).", "r²SCAN single point, 2 runs (9 atoms): 15 s (80 k-points, spin-polarised) and 18 s (288 k-points, light settings) on 4 vCPUs.", "r²SCAN single point, 14 runs (spin-polarised): from 9 s (9 atoms, 288 k-points, light settings) to 34 s (9 atoms, 784 k-points) on 16 vCPUs, summing to 4.1 min.", "r²SCAN relaxation, 3 runs (9 atoms, spin-polarised): from 38 s (360 k-points, 5 steps) to 58 s (360 k-points, 7 steps) on 16 vCPUs, summing to 2.3 min.", "r²SCAN single point with band energies (9 atoms, 784 k-points, bands at 465 k-points, spin-polarised): 57 s on 16 vCPUs (AMD EPYC).", "r²SCAN single point with density of states (9 atoms, 240 k-points, 1,920-point k-mesh for the density of states, spin-polarised): 29 s on 16 vCPUs (AMD EPYC).", "r²SCAN+SOC single point with density of states (9 atoms, 240 k-points, 1,920-point k-mesh for the density of states): 3.0 min on 16 vCPUs (AMD EPYC).", "Together these used 2.9 vCPU-hours."]}}